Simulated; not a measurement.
{"formula": "La2SiO5", "space_group": "P2_1/c", "property": "point defect", "of": {"defect": "O vacancy", "site": ["O", "4e", 0.112, 0.1269, 0.9531]}, "method": {"name": "r²SCAN supercell at one k-point, searched from several starting structures in PBEsol, corrected for its size, and set against HSE06's band edges", "program": "VASP 6.6.1, with our DFT code for the band edges and the permittivity, and pydefect 0.10.1 for the correction", "known_error": "Seven anion vacancies' levels were 0.6 eV from measured ones on average; formation energies were 0.5 eV off for Schottky and Frenkel pairs, nearly all in halides, and a like calculation of neutral oxygen vacancies was 0.8 eV off."}, "notes": ["The remaining notes are on the crystal's structure and ground state.", "The gap in r²SCAN is typically 20 to 30% too narrow, by our tests."], "caution": "Some of these results are doubtful; see the notes after them.", "structure": {"cell": {"a": 9.307, "b": 7.591, "c": 7.023, "beta": 108.86}, "sites": [["La", "4e", 0.0106, 0.125, 0.233], ["La", "4e", 0.3895, 0.1566, 0.0947], ["Si", "4e", 0.299, 0.5755, 0.0421], ["O", "4e", 0.112, 0.1269, 0.9531], ["O", "4e", 0.1207, 0.6313, 0.9944], ["O", "4e", 0.2916, 0.0725, 0.3674], ["O", "4e", 0.3656, 0.0372, 0.7515], ["O", "4e", 0.4087, 0.7412, 0.0529]], "relaxed_in": "r²SCAN", "starting_structure": "a calculated one from the Materials Project"}, "values": {"host_band_gap_eV": 6.24, "stable_charges": [2, 1, 0, -1], "further_charges_may_be_stable": true, "transition_levels": [{"charges": "+2/+1", "above_valence_band_eV": 3.62, "below_conduction_band_eV": 2.62}, {"charges": "+1/0", "above_valence_band_eV": 4.86, "below_conduction_band_eV": 1.38}, {"charges": "0/-1", "above_valence_band_eV": 5.53, "below_conduction_band_eV": 0.71}], "formation_energy_with_fermi_level_at_valence_band_top_eV": {"+2": -6.28, "+1": -2.66, "0": 2.2, "-1": 7.73}, "formation_energy_with_fermi_level_in_mid_gap_eV": -0.04, "growth_for_these_energies": {"favours_the_defect": "most", "chemical_potentials_from_elements_at_0_K_eV": {"O": -5.07}, "in_equilibrium_with": ["solid La₄SiO₈ (structure by analogy)", "solid La₆Si₁₁ (structure by analogy)"]}, "opposite_growth": {"chemical_potentials_from_elements_at_0_K_eV": {"O": -1.1}, "in_equilibrium_with": ["O₂ gas at 1000 K and 1 bar"], "adds_to_formation_energy_eV": 3.97}, "unpaired_electrons": {"+2": 0, "+1": 1, "0": 0, "-1": 1}, "capture_of_a_carrier": {"charge_before": 1, "captures": "hole", "zero_phonon_line_eV": 3.62, "relaxation_energy_eV": 0.96, "mean_phonon_energy_meV": 45, "huang_rhys_factor": 21.4, "classical_barrier_to_nonradiative_capture_eV": 1.82, "emission_peak_if_radiative_eV": 2.65, "emission_width_at_300_K_eV": 0.59}}, "ground_state": {"method": "r²SCAN", "program": "our DFT code", "energy_above_hull_meV_per_atom": 0, "magnetic_order": "none"}, "notes_on_the_results": {"notes": ["Charges from +2 to −4 were calculated, in a supercell of 64 atoms whose images lie 9.7 Å apart. There, at one mean-value k-point, away from Γ, VASP relaxed 18 defect structures with PBEsol, and then, with r²SCAN, the best at each charge that the defect held. A relaxation stops, often at its first step in the second functional, once it is predicted to gain under 4 meV more in the first or 8 meV in the second, and that gain is counted. One that runs out of steps may have up to 50 meV left. The size correction (after Kumagai and Oba) uses a static permittivity of 13.3 to 15.9 by axis. Of three sites it is on the one that is lowest at a charge of +2, by 0.50 and 1.63 eV in PBEsol. Its other charges were started only there, and on another site its levels may differ. Of the five sites that O has, only three were calculated.", "Aligned by the mean electrostatic potential, HSE06's valence-band top lies 0.71 eV below r²SCAN's, and its conduction-band bottom 0.40 eV above r²SCAN's, whose gap is 5.13 eV with the supercell's settings. Unless it is said below, a deep level stays put while those edges move, so its depth changes by that edge's shift.", "It isn't clear whether one of its orbitals shifts with a band edge from r²SCAN to HSE06, which leaves its level (−2/−3) unsettled.", "At a charge of +2, its 4 nearest La (at first 2.39 to 2.46 Å away) move about 0.25 Å outwards, and its nearest O (at first 2.88 Å away) moves about 0.25 Å inwards. At a charge of +1, with one unpaired electron and 83% of the atoms' spin on four La, its 4 nearest La (at first 2.39 to 2.46 Å away) move about 0.1 Å outwards, and its nearest O (at first 2.88 Å away) moves about 0.1 Å inwards. At a charge of 0, its 4 nearest La (at first 2.39 to 2.46 Å away) move about 0.05 Å outwards, and its nearest O (at first 2.88 Å away) moves about 0.05 Å inwards. At a charge of −1, with one unpaired electron and 63% of the atoms' spin on two La, its 4 nearest La (at first 2.39 to 2.46 Å away) move by under 0.05 Å on average, and its nearest O (at first 2.88 Å away) moves about 0.05 Å inwards. At a charge of −2, with two unpaired electrons and 39% of the atoms' spin on one La, its 4 nearest La (at first 2.39 to 2.46 Å away) move about 0.05 Å inwards, and its nearest O (at first 2.88 Å away) moves by under 0.05 Å on average.", "At a charge of +1 the defect can capture a hole from the valence-band top, which frees 3.62 eV. The atoms then move, by 3.7 amu^½ Å in mass-weighted distance, and give 0.96 eV to phonons, so the emission peaks at 2.65 eV. Of that relaxation, 0.42 eV is the correction for the cell's size, mostly for the ions' polarisation beyond it. The motion and its forces are only those within the cell. By the forces that set off that motion, the phonons' mean energy is 45 meV, and so the Huang–Rhys factor is 21. That makes the band 0.49 eV wide at half its height in the cold, and 0.59 eV at 300 K. The two states' parabolas cross 1.8 eV up, which is the classical barrier to capture without light. Any error in HSE06's gap passes into these energies. Stiff modes rule the phonons' mean energy, so the Huang–Rhys factor is a lower bound. The hole is taken from its band's edge, though by this method it first traps itself in this crystal, by 0.65 eV, which would lower the zero-phonon line by as much. In our tests in GaN, this method's emission peaks were 0.15 to 0.9 eV too low.", "Much of the conduction-band bottom lies on La, whose 4f levels r²SCAN misplaces, so the defect's levels are less sure than usual.", "A charge more negative than −2 would be unusual for this defect, and isn't counted. Its last electrons may be trapped on the host's atoms beside it. At a charge of −2 the electron settles on La, whose empty 4f levels r²SCAN puts too low, so that charge's energy and levels aren't settled. A separate search, for the crystal's neutral vacancies, which our DFT code relaxed from a learned potential's guesses, found this defect lower, with a formation energy at the valence-band top of 0.73 eV at a charge of 0, though perhaps on another site. So a stable charge or a level may be missing or wrong here. Whether a charge more negative than −1 is stable isn't known, since that turns on an energy that this method can't give.", "These numbers aren't settled, and are only for information. With the Fermi level at the valence-band top, the formation energy came out at 13.42 eV at a charge of −2, 19.55 eV at −3 and 25.88 eV at −4. Counted from the valence-band top, the runs put the level (−1/−2) at 5.69 eV and the level (−2/−3) at 6.12 eV.", "O₂ is taken as no richer than at 1000 K and 1 bar, and all else is at 0 K. With the Fermi level less than 3.14 eV above the valence-band top its energy is below zero, so it would form until it had pushed the Fermi level back.", "Each charge's spin was chosen in PBEsol, at a k-point that splits degenerate levels, so a higher one may be the true one. HSE06 often makes so wide a gap too narrow, by a few tenths of an eV or, in the widest, by over 2 eV, so levels may lie further from one edge or both than is given, and one just inside the true gap may be missed. The edges' error also passes into the formation energies of charged states, and of those with a shallow or localised carrier.", "The remaining notes are on the crystal's structure and ground state.", "Learned potentials relaxed some other structures of this formula and put them higher, and DFT didn't calculate them, so one may still be lower."]}, "run_times": {"this_property": ["Our DFT code, r²SCAN single point (32 atoms, 24 k-points): 11 s on 4 vCPUs (AMD EPYC).", "Our DFT code, HSE06 single point with band energies (32 atoms, 12 k-points, bands at 4 k-points): 3.3 min on 16 vCPUs (AMD EPYC).", "Our DFT code, r²SCAN single point with band energies (32 atoms, 54 k-points, bands at 4 k-points): 13 s on 16 vCPUs (Intel Xeon).", "Our DFT code, r²SCAN DFPT Γ-point phonons, permittivity and Born charges with their ground state (32 atoms, 24 k-points, further k-points of its own for the field's response): 65 s on 16 vCPUs (AMD EPYC).", "pydefect, finite-size charge corrections, 24 runs: 2 to 3 s each on 4 vCPUs, summing to 54 s.", "Its runs, timed or not, include those on the perfect crystal, and any on an element, but not those behind its hull of competing phases."]}}